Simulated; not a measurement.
{"formula": "YPd7Ga2", "space_group": "I4/mmm", "property": "Bader charges", "method": {"name": "r²SCAN, with Bader's analysis of the density", "program": "our DFT code", "known_error": "In our tests on over 100 crystals, our DFT code's and VASP's mean charges of an element differed by 0.01 e in the median, and by about 0.3 e at most, in perchlorates, where our DFT code's match a calculation with all the electrons."}, "notes": ["Sites are numbered by element in the order of the structure's list, and are given only where an element's atoms differ by 0.05 e or more.", "A Bader charge is not an oxidation state: in a salt it's usually smaller, and in an alloy it also counts how the atoms share the space.", "Our own script averages the atoms' charges, and gives any maximum of the density on a bond between two like atoms of a non-metal or metalloid to those atoms.", "Electrons between the atoms, as in an electride, count as an atom's unless the density has a maximum there."], "values": {"mean_charges_e": {"Y": 1.74, "Pd": -0.43, "Ga": 0.64}, "charges_of_unlike_sites_e": {"Pd1": -0.56, "Pd2": -0.32, "Pd3": -0.45}, "mean_basin_volumes_Å3": {"Y": 13.2, "Pd": 18.6, "Ga": 11.6}}, "structure": {"cell": {"a": 4.089, "c": 19.907}, "sites": [["Y", "2a", 0, 0, 0], ["Pd", "2b", 0, 0, 0.5], ["Pd", "4d", 0, 0.5, 0.25], ["Pd", "8g", 0, 0.5, 0.1035], ["Ga", "4e", 0, 0, 0.3234]], "relaxed_in": "r²SCAN", "starting_structure": "a calculated one from the Alexandria database"}, "ground_state": {"method": "r²SCAN", "program": "our DFT code", "energy_above_hull_meV_per_atom": 54, "magnetic_order": "none"}, "run_times": {"this_property": ["Our DFT code, r²SCAN single point with Bader charges (10 atoms, 576 k-points): 34 s on 4 vCPUs (Intel Xeon)."]}}